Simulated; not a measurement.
{"formula": "CuNiS2", "space_group": "I-42d", "property": "Bader charges", "method": {"name": "r²SCAN, with Bader's analysis of the density", "program": "our DFT code", "known_error": "In our tests on over 100 crystals, our DFT code's and VASP's mean charges of an element differed by 0.01 e in the median, and by about 0.3 e at most, in perchlorates, where our DFT code's match a calculation with all the electrons."}, "notes": ["A Bader charge is not an oxidation state: in a salt it's usually smaller, and in an alloy it also counts how the atoms share the space.", "Our own script averages the atoms' charges, and gives any maximum of the density on a bond between two like atoms of a non-metal or metalloid to those atoms.", "Electrons between the atoms, as in an electride, count as an atom's unless the density has a maximum there.", "The remaining notes are on the crystal's structure and ground state.", "Without a U, r²SCAN can turn an insulating sulfide or selenide with moments into a metal, as r²SCAN did GaV₄S₈ in our tests, though most such metals had no gap in HSE06 either.", "r²SCAN can give a metal moments that are too large, or that the real one lacks, and can choose the wrong order."], "caution": "The crystal's structure or ground state is in some doubt; see the notes after the results.", "values": {"mean_charges_e": {"Cu": 0.63, "Ni": 0.72, "S": -0.67}, "mean_basin_volumes_Å3": {"Cu": 12.7, "Ni": 11.9, "S": 21.4}}, "structure": {"cell": {"a": 5.188, "c": 10.032}, "sites": [["Cu", "4a", 0, 0, 0], ["Ni", "4b", 0, 0, 0.5], ["S", "8d", 0.2616, 0.25, 0.125]], "relaxed_in": "r²SCAN", "starting_structure": "a calculated one from the Alexandria database"}, "ground_state": {"method": "r²SCAN", "program": "our DFT code", "energy_above_hull_meV_per_atom": 29, "magnetic_order": "antiferromagnetic"}, "notes_on_the_results": {"notes": ["The remaining notes are on the crystal's structure and ground state.", "Another structure of this formula, one from Alexandria in space group Cmc2_1, lies 9 meV per atom below the crystal."]}, "run_times": {"this_property": ["Our DFT code, r²SCAN single point with Bader charges (8 atoms, 10×10×10 k-mesh, spin-polarised): 74 s on 16 vCPUs (Intel Xeon)."]}}